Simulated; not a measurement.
{"formula": "BiMnO3", "space_group": "C2/c", "property": "relaxed structure and ground state", "method": {"name": "PBE0", "program": "dft", "in_general": "The crystal is relaxed with density functional theory in a plane-wave PAW code, using PBE0, a hybrid functional with a quarter of exact exchange, with spin. DFT starts from a learned potential's guess (PET-MAD or PET-OMat) where that lies near the starting structure, and from the starting structure too where the guess goes far. A few collinear magnetic orders are tried wherever a moment survives, and the relaxation keeps the starting symmetry unless such an order lowers it. All this is at 0 K, for perfectly ordered crystals, without zero-point energy, spin–orbit coupling, a Hubbard U or long-range dispersion forces. Here r²SCAN relaxes each crystal first and searches its magnetic orders. PBE0 then relaxes it again on a coarser k-mesh, and its energy is corrected to the usual mesh by the change that r²SCAN shows between the two. In HSE06, where we tested it, that leaves an error of about 2 meV per atom in an insulator, and up to 20 in a metal. Where both functionals give a crystal no moments and a gap of over 0.15 eV, and r²SCAN shows that the coarser mesh displaces its structure, that is corrected in the same way.", "caveats": ["Spin–orbit coupling, which is left out, may narrow this gap. In our tests on 266 insulators with bismuth, pooled over methods from PBE and r²SCAN to hybrids and G₀W₀, it took 0.45 eV off the gap in the median, and up to 1.7."]}, "values": {"volume_Å3_per_atom": 12.5, "density_g_per_cm3": 8.28, "formation_energy_eV_per_atom": -1.49, "band_gap_eV": 2.92, "least_direct_gap_eV": 2.98, "magnetic_order": "ferromagnetic", "net_spin_moment_μB_per_formula_unit": 4.0, "largest_atomic_spin_moment_μB": 3.34}, "structure": {"cell": {"a": 9.59, "b": 5.66, "c": 9.898, "beta": 111.43}, "sites": [["Bi", "8f", 0.1386, 0.2168, 0.6245], ["Mn", "4c", 0.25, 0.25, 0], ["Mn", "4e", 0, 0.2019, 0.25], ["O", "8f", 0.1028, 0.165, 0.0801], ["O", "8f", 0.1439, 0.417, 0.3684], ["O", "8f", 0.1472, 0.0528, 0.8346]], "relaxed_in": "PBE0", "starting_structure": "a calculated one from the Materials Project", "before_relaxation": {"space_group": "C2/c", "cell": {"a": 9.709, "b": 5.7, "c": 10, "beta": 110.85}, "sites": [["Bi", "8f", 0.137, 0.2177, 0.6236], ["Mn", "4c", 0.25, 0.25, 0], ["Mn", "4e", 0, 0.213, 0.25], ["O", "8f", 0.096, 0.1747, 0.079], ["O", "8f", 0.1464, 0.4334, 0.3716], ["O", "8f", 0.1494, 0.0433, 0.8344]]}}, "notes_on_the_results": {"notes": ["Relaxed BiMnO₃: space group C2/c, 20 atoms in the primitive cell, 12.50 Å³ per atom, 8.28 g/cm³", "Neighbours: Bi has 6 O at 2.20 to 2.79 Å [2 more O at 3.06 to 3.14 Å]. Mn1 has 6 O (2 at 1.92, 2 at 1.93 and 2 at 2.31 Å) [MnO₆ octahedron, uneven bonds, angles 78 to 102°]. Mn2 has 6 O (2 at 1.89, 2 at 1.98 and 2 at 2.25 Å) [MnO₆ octahedron, uneven bonds, angles 79 to 100°]. O1 has 2 Mn at 1.92 and 2.25 Å and 2 Bi at 2.21 and 2.47 Å. O2 has 2 Mn at 1.89 and 2.31 Å and 2 Bi at 2.20 and 2.79 Å. O3 has 2 Mn at 1.93 and 1.98 Å (148° apart) and 2 Bi at 2.25 and 2.72 Å. The shortest Bi–Mn distance is 3.18 Å, Mn–Mn 3.75 Å and Bi–Bi 3.79 Å.", "Formation energy: −1.490 eV per atom, from rhombohedral Bi (space group R-3m), antiferromagnetic δ-Mn (space group Im-3m, not its usual form) and O₂ molecules.", "Magnetism: ferromagnetic, with a net moment of 4.00 μB per formula unit (μ₀M = 0.746 T). The pairs that O bridges at over 140° are Mn–O–Mn at 3.75 to 4.14 Å (148 to 161°). The moments within atomic spheres, whose radii are about 0.4 of each atom's shortest bond and so grow with it, are Mn1 3.34, Mn2 3.31, O1 0.04, O2 0.05 μB. r²SCAN searched the magnetic orders from ten collinear starts, and its best with opposed spins was then relaxed in PBE0 too. In PBE0 that lies 7.1 meV per Mn above parallel spins. In r²SCAN itself, the best order with opposed spins lies 55 meV per Mn above parallel spins. The parallel state has little or no gap there.", "r²SCAN had relaxed the crystal to 12.19 Å³ per atom.", "The first relaxation, in r²SCAN, ended with no gap, so PBE0 was also started from the starting structure. That start ended lower in at least one magnetic order, so its result is given. The two starts' lowest states lie within 4 meV per atom, which on these k-meshes leaves that choice unsure. Each of the two orders that are compared is the lowest, or nearly so, that either start reached.", "Band gap (PBE0): 2.92 eV, indirect, from a point near k = (0, 0.33, 0) to a point near k = (0.67, 0.4, −0.67). Both edges belong to the majority spin. The least direct gap within one spin is 2.98 eV, at a point near k = (0, 0.4, 0). Spin–orbit coupling, which is left out, may narrow this gap. In our tests on 266 insulators with bismuth, pooled over methods from PBE and r²SCAN to hybrids and G₀W₀, it took 0.45 eV off the gap in the median, and up to 1.7. On this structure r²SCAN's gap is 0.52 eV, from a point near k = (0, 0.33, 0) to a point near k = (0, 0.65, 0), and its least direct gap within one spin is 0.56 eV. Here k is in the reciprocal axes of the conventional cell."]}, "run_times": {"this_calculation": ["r²SCAN single point, 4 runs (20 atoms, spin-polarised): from 14 s (24 k-points) to 27 s (32 k-points) on 4 vCPUs, summing to 89 s.", "r²SCAN single point, 42 runs (spin-polarised): from 5 s (20 atoms, 63 k-points, light settings) to 2.6 min (40 atoms, 180 k-points) on 16 vCPUs, summing to 18 min.", "r²SCAN relaxation, 6 runs (spin-polarised): from 21 s (20 atoms, 192 k-points, 5 steps) to 57 s (40 atoms, 48 k-points, 9 steps) on 16 vCPUs, summing to 3.6 min.", "r²SCAN+U single point, 16 runs (20 atoms, spin-polarised): from 11 s (24 k-points, light settings) to 29 s (32 k-points) on 4 vCPUs (Intel Xeon), summing to 5.1 min.", "r²SCAN+U single point, 25 runs (spin-polarised): from 5 s (20 atoms, 64 k-points, light settings) to 34 s (40 atoms, 80 k-points) on 16 vCPUs, summing to 6.9 min.", "r²SCAN+U search for the lowest filling of the orbitals, 4 runs (20 atoms, 15 k-points, spin-polarised, light settings): 16 s to 1.8 min each on 4 vCPUs (Intel Xeon), summing to 3.0 min.", "PBE0 single point, 3 runs (20 atoms, spin-polarised): from 37 s (24 k-points) to 88 s (30 k-points) on 16 vCPUs, summing to 3.1 min.", "PBE0 single point, 2 runs (40 atoms, spin-polarised): 64 s (12 k-points) and 69 s (16 k-points) on 32 vCPUs.", "PBEsol+U single point, 12 runs (spin-polarised): from 8 s (20 atoms, 15 k-points) to 59 s (40 atoms, 8 k-points) on 4 vCPUs (Intel Xeon), summing to 3.6 min.", "PBEsol+U search for the lowest filling of the orbitals, 4 runs (spin-polarised, light settings): from 26 s (20 atoms, 15 k-points) to 2.5 min (40 atoms, 8 k-points) on 4 vCPUs (Intel Xeon), summing to 5.3 min.", "PBE0 single point, 2 runs (20 atoms, spin-polarised): 2.9 min (32 k-points) and 38 min (24 k-points) on 16 vCPUs.", "PBE0 single point, 2 runs (40 atoms, spin-polarised): 6.7 min (12 k-points) and 6.8 min (16 k-points) on 32 vCPUs (Intel Xeon).", "PBE0 relaxation, 2 runs (40 atoms, spin-polarised): 3.2 min (12 k-points, 8 steps) and 4.3 min (16 k-points, 7 steps) on 32 vCPUs.", "PBE0 relaxation, 2 runs (20 atoms, spin-polarised): 2.4 min (24 k-points, 7 steps) and 4.6 min (32 k-points, 8 steps) on 16 vCPUs.", "r²SCAN single point with band energies (20 atoms, 360 k-points, bands at 165 k-points, spin-polarised): 2.2 min on 16 vCPUs (Intel Xeon).", "r²SCAN single point with band energies, 2 runs (20 atoms, 360 k-points, spin-polarised): 88 s (bands at 30 k-points) and 93 s (bands at 39 k-points) on 4 vCPUs (Intel Xeon).", "PBE0 single point with band energies (20 atoms, 30 k-points, bands at 4 k-points, spin-polarised): 2.7 min on 16 vCPUs (Intel Xeon).", "Together these used 36 vCPU-hours."]}}